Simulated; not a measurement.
{"formula": "BAs", "space_group": "F-43m", "property": "a dopant's or impurity's charge states, levels and formation energy", "of": {"defect": "interstitial F"}, "series": ["Guests between the atoms in BAs (F-43m)", "F between the atoms in different crystals"], "results": {"r²SCAN": {"method": {"name": "r²SCAN supercell at one k-point, searched from several starting structures in PBEsol, corrected for its size, and set against HSE06's band edges, with the energies of the states that are stable or nearly so from a larger supercell of 128 atoms at four k-points", "program": "VASP 6.6.1 for the supercells and the alignment of the band edges, and our DFT code for the host's permittivities, gap in HSE06 and competing phases, with our own scripts for the search, the relaxations and the size correction", "known_error": "As it's run here, against 10 measured levels of interstitials (all in Si or Ge), this method was 0.08 eV off on average, or 7% of the gap (18% at worst), where guessing mid-gap is 27% off. Any that it didn't find in the gap (2) count as at its edge. That passed our mark. The tests of the method as it's run here weren't blind: the calculation, and our rules for which values count, were refined after results on those cases had been seen, though nothing was fitted to them. Formation energies were checked only for 8 interstitial 3d metals in Si, and were 0.43 eV (16%) from measured ones on average, and mostly too low.", "formation_energies": "They are VASP's, all lowered by 0.02 eV, which is our DFT code's difference from it on single points at a charge of 0, each with its own elements. That is because VASP's PAW files here are lighter."}, "values": {"host_band_gap_in_HSE06_eV": 1.83, "stable_charges": [1, 0, -1], "transition_levels": [{"charges": "+1/0", "above_valence_band_eV": 0.8, "below_conduction_band_eV": 1.03}, {"charges": "0/-1", "above_valence_band_eV": 1.03, "below_conduction_band_eV": 0.8}], "formation_energy_with_fermi_level_at_valence_band_top_eV": {"+1": 4.05, "0": 4.85, "-1": 5.88}, "formation_energy_with_fermi_level_in_mid_gap_eV": 4.85, "growth_for_these_energies": {"favours_the_defect": "most", "chemical_potentials_from_elements_at_0_K_eV": {"F": -3.92}, "in_equilibrium_with": ["the phases into which the crystal would decompose, in its place", "elemental As", "solid B₆As from the Materials Project", "solid BF₃ from the Materials Project"]}, "unpaired_electrons": {"+1": 0, "0": 1, "-1": 0}}, "bader_charges": {"method": "Bader's partition of r²SCAN's density in our DFT code, on VASP's structures and spins, in units of e. They are usually much smaller than formal charges.", "by_the_cell's_charge": {"+1": {"guest": -0.85, "nearest_neighbours": [{"element": "B", "count": 1, "mean_charge": 0.68, "in_the_perfect_crystal": 0.21}]}, "0": {"guest": -0.88, "nearest_neighbours": [{"element": "B", "count": 1, "mean_charge": 0.76, "in_the_perfect_crystal": 0.21}]}, "−1": {"guest": -0.84, "nearest_neighbours": [{"element": "B", "count": 6, "mean_charge": 0.23, "in_the_perfect_crystal": 0.21}, {"element": "As", "count": 4, "mean_charge": 0.03, "in_the_perfect_crystal": -0.21}]}}}, "second_code": {"method": "Our DFT code repeated the stable states in r²SCAN as single points on VASP's structures and spins, with its own PAW files and its own energies of the elements. It then searched each for a lower electronic state, with the spin free and the atoms held. The structures, the band edges, any change in a larger supercell and any hydrogen-like estimate are taken from the first calculation, so those aren't checked.", "levels_above_valence_band": {"(+1/0)": {"VASP_eV": 0.8, "dft_eV": 0.8, "difference_as_percent_of_the_gap": -0.2}, "(0/−1)": {"VASP_eV": 1.03, "dft_eV": 1.09, "difference_as_percent_of_the_gap": 3.2}}, "formation_energy_from_the_elements_in_mid_gap": {"VASP_eV": 0.94, "dft_eV": 0.93, "difference_as_percent": -1.7}, "search_by_charge": {"+1": "It found no state more than 0.05 eV lower.", "0": "It found no state more than 0.05 eV lower.", "−1": "It found no state more than 0.05 eV lower."}}, "g0w0": {"method": "Our DFT code ran G₀W₀ from r²SCAN, without spin–orbit coupling, on the host's own cell, with a k-mesh of 5×5×5, and on the defect's closed shells, with the supercell's 54 sites and one k-point. A closed shell's quasiparticle gives the level with the atoms held, and our own code corrects that for the cell's size, taking its charge as a point. VASP's energy of the relaxation that follows is added where an electron leaves, and subtracted where one arrives. A level that takes several electrons at once is the mean of its steps. These levels weren't converged in the cell's size or checked against measurements, and a d or f level can depend strongly on the functional from which G₀W₀ starts.", "host's_gap_eV": 2.01, "levels": {"(+1/0)": {"r²SCAN's_level_as_percent_of_HSE06's_gap": 44, "G₀W₀'s_level_above_its_valence_band_eV": 0.94, "as_percent_of_its_gap": 47, "steps": [{"from_charge": 1, "to_charge": 0, "G₀W₀'s_level_with_the_atoms_held_eV": 1.59, "r²SCAN's_relaxation_energy_eV": 0.29, "change_in_a_larger_supercell_eV": -0.36}]}}}}, "HSE06": {"method": {"name": "HSE06 supercell at one k-point, with the atoms relaxed from where r²SCAN left them after a search in PBEsol, and corrected for its size, with r²SCAN's changes of energy in a larger supercell of 128 atoms at four k-points", "program": "Our DFT code, after the semilocal runs in VASP 6.6.1, with our own scripts for the search, the relaxations and the size correction", "known_error": "As it's run here, against 9 measured levels of interstitials (all in Si or Ge), this method was 0.13 eV off on average, or 12% of the gap (28% at worst), where guessing mid-gap is 26% off. Any that it didn't find in the gap (2) count as at its edge. That missed our pass mark, since it lacked over a fifth of the levels. It gave no value for 1 more. The tests of the method as it's run here weren't blind: the calculation, and our rules for which values count, were refined after results on those cases had been seen, though nothing was fitted to them."}, "values": {"host_band_gap_eV": 1.83, "stable_charges": [1, 0, -1], "transition_levels": [{"charges": "+1/0", "above_valence_band_eV": 0.77, "below_conduction_band_eV": 1.06}, {"charges": "0/-1", "above_valence_band_eV": 1.06, "below_conduction_band_eV": 0.77}]}}, "DD-RSH-CAM": {"method": {"name": "DD-RSH-CAM supercell at one k-point, with the atoms relaxed from where r²SCAN left them after a search in PBEsol, and corrected for its size, with r²SCAN's changes of energy in a larger supercell of 128 atoms at four k-points", "program": "Our DFT code, after the semilocal runs in VASP 6.6.1, with our own scripts for the search, the relaxations and the size correction", "known_error": "As it's run here, against 9 measured levels of interstitials (all in Si or Ge), this method was 0.23 eV off on average, or 20% of the gap (54% at worst), and mostly too high, where guessing mid-gap is 26% off. Any that it didn't find in the gap (2) count as at its edge. That missed our pass mark, since it lacked over a fifth of the levels. It gave no value for 1 more. The tests of the method as it's run here weren't blind: the calculation, and our rules for which values count, were refined after results on those cases had been seen, though nothing was fitted to them."}, "values": {"host_band_gap_eV": 1.79, "stable_charges": [1, 0, -1], "transition_levels": [{"charges": "+1/0", "above_valence_band_eV": 0.75, "below_conduction_band_eV": 1.04}, {"charges": "0/-1", "above_valence_band_eV": 1.07, "below_conduction_band_eV": 0.73}]}}}, "agreement": "The functionals r²SCAN, HSE06 and DD-RSH-CAM agree that this defect can turn positive (a donor level) or negative (an acceptor level), and that it is stable at a charge of +1, 0 and −1. A level counts here however deep it is, and needn't dope the crystal. Of the levels that can be compared, (0/−1) differs most: r²SCAN, HSE06 and DD-RSH-CAM put it 56%, 58% and 60% of the way up their gaps, and differ by 4% of the gap. These results aren't independent: the hybrids start from r²SCAN's structures and spins, or from each other's, and try no other charge, and r²SCAN takes HSE06's band edges.", "formation_energy_from_the_elements_in_mid_gap": {"about": "The guest comes from its element at 0 K, and any atom that it replaces returns to its own, so no compound limits their chemical potentials. The Fermi level is in the middle of HSE06's gap, and each method has its own lowest charge there. The elements have r²SCAN's structures and magnetic orders in each method, but for weak moments and moves worth under 0.05 eV, and any change that r²SCAN found in a larger supercell is added in each. Unless it's noted otherwise, the r²SCAN and rev-vdW-DF2 values are VASP's, shifted by our DFT code's difference from it on single points in r²SCAN. The HSE06 value comes from the same code and supercells as its levels, with no dispersion forces. The rev-vdW-DF2 value comes from single points in VASP on r²SCAN's structures and spins, at each charge within 0.5 eV of the lowest in r²SCAN. HSE06's and rev-vdW-DF2's formation energies haven't been checked against measurements. The charge in mid-gap is 0 in r²SCAN, 0 in HSE06, −1 in rev-vdW-DF2.", "r²SCAN": {"program": "VASP, shifted towards our DFT code", "charge": 0, "energy_eV": 0.93}, "HSE06": {"program": "our DFT code", "charge": 0, "energy_eV": 1.08, "by_charge_with_fermi_level_at_valence_band_top_eV": {"+1": 0.31, "0": 1.08, "−1": 2.14}}, "rev-vdW-DF2": {"program": "VASP, shifted towards our DFT code", "charge": -1, "energy_eV": 0.86}, "agreement": {"on_the_sign": "they agree", "spread_eV": 0.22, "spread_as_percent_of_the_mean_size": 23}}, "explaining_quantities": {"about": "These are for the first supercell, and the charges that came out stable, except those whose energy is only an estimate. Each functional relaxes from the last one's structure, and stops once it's predicted to gain under 8 meV more (16 in r²SCAN, after its first step), so distances may be a few hundredths of an Å off its own minimum, or still the last one's. One k-point can split bonds that should be equal, by as much as 6% for a soft centre in a narrow gap, and so a splitting of that size doesn't show a real distortion. A guest's move off its site may be false too. Orbitals are Kohn–Sham ones at the supercell's one k-point, which misses the band edges, and count from that functional's own valence-band top with no correction for the cell's charge, so they aren't transition levels. The nearest atoms needn't all be bonded.", "host_band_edges_on_r²SCAN's_structure_with_the_mean_potentials_aligned": {"r²SCAN": {"valence_band_top_eV": 0.0, "conduction_band_bottom_eV": 1.37}, "HSE06": {"valence_band_top_eV": -0.3, "conduction_band_bottom_eV": 1.52}}, "host_static_permittivity_in_r²SCAN_principal_values": [9.4, 9.4, 9.4], "r²SCAN": {"moments_and_shares": "within VASP's atomic spheres", "by_charge": {"+1": {"no_atom_moved_in_this_functional": true, "nearest_atoms_Å": {"B": [1.45, 2.65], "As": [1.9, 2.36]}, "largest_move_of_a_host_atom_Å": 0.61, "the_cell's_moment_μB": 0, "highest_filled_orbital": {"eV": -0.55, "percent_on_the_guest": 1}, "lowest_empty_orbital": {"eV": 1.31, "percent_on_the_guest": 8}}, "0": {"no_atom_moved_in_this_functional": true, "nearest_atoms_Å": {"B": [1.43, 2.62], "As": [2.02, 2.38]}, "largest_move_of_a_host_atom_Å": 0.81, "the_cell's_moment_μB": 1, "moment_on_the_guest_μB": 0.04, "highest_filled_orbital": {"eV": 0.81, "percent_on_the_guest": 6}, "lowest_empty_orbital": {"eV": 1.63, "percent_on_the_guest": 5}}, "-1": {"no_atom_moved_in_this_functional": true, "nearest_atoms_Å": {"As": [2.12, 2.12, 2.13, 2.14], "B": [2.41, 2.43, 2.44, 2.44, 2.44, 2.47]}, "largest_move_of_a_host_atom_Å": 0.06, "the_cell's_moment_μB": 0, "highest_filled_orbital": {"eV": -0.24, "percent_on_the_guest": 0}, "lowest_empty_orbital": {"eV": 2.01, "percent_on_the_guest": 0}}}}, "HSE06": {"moments_and_shares": "Hirshfeld's and Voronoi's, in our DFT code", "by_charge": {"+1": {"nearest_atoms_Å": {"B": [1.44, 2.64], "As": [1.88, 2.36]}, "largest_move_of_a_host_atom_Å": 0.6, "the_cell's_moment_μB": 0, "highest_filled_orbital": {"eV": -0.62, "percent_on_the_guest": 1}, "lowest_empty_orbital": {"eV": 1.83, "percent_on_the_guest": 6}}, "0": {"nearest_atoms_Å": {"B": [1.42, 2.62], "As": [2.01, 2.38]}, "largest_move_of_a_host_atom_Å": 0.8, "the_cell's_moment_μB": 1, "moment_on_the_guest_μB": 0.05, "highest_filled_orbital": {"eV": 0.84, "percent_on_the_guest": 5}, "lowest_empty_orbital": {"eV": 2.11, "percent_on_the_guest": 4}}, "-1": {"no_atom_moved_in_this_functional": true, "nearest_atoms_Å": {"As": [2.12, 2.12, 2.13, 2.14], "B": [2.41, 2.43, 2.44, 2.44, 2.44, 2.47]}, "largest_move_of_a_host_atom_Å": 0.06, "the_cell's_moment_μB": 0, "highest_filled_orbital": {"eV": -0.33, "percent_on_the_guest": 0}, "lowest_empty_orbital": {"eV": 2.49, "percent_on_the_guest": 0}}}}, "DD-RSH-CAM": {"moments_and_shares": "Hirshfeld's and Voronoi's, in our DFT code", "by_charge": {"+1": {"nearest_atoms_Å": {"B": [1.44, 2.64], "As": [1.87, 2.36]}, "largest_move_of_a_host_atom_Å": 0.6, "the_cell's_moment_μB": 0, "highest_filled_orbital": {"eV": -0.61, "percent_on_the_guest": 1}, "lowest_empty_orbital": {"eV": 1.86, "percent_on_the_guest": 5}}, "0": {"nearest_atoms_Å": {"B": [1.39, 2.62], "As": [1.98, 2.39]}, "largest_move_of_a_host_atom_Å": 0.79, "the_cell's_moment_μB": 1, "moment_on_the_guest_μB": 0.05, "highest_filled_orbital": {"eV": 0.83, "percent_on_the_guest": 4}, "lowest_empty_orbital": {"eV": 2.11, "percent_on_the_guest": 4}}, "-1": {"nearest_atoms_Å": {"As": [2.11, 2.11, 2.12, 2.12], "B": [2.41, 2.44, 2.44, 2.44, 2.44, 2.47]}, "largest_move_of_a_host_atom_Å": 0.05, "the_cell's_moment_μB": 0, "highest_filled_orbital": {"eV": -0.32, "percent_on_the_guest": 0}, "lowest_empty_orbital": {"eV": 2.44, "percent_on_the_guest": 0}}}}}, "structure": {"host": {"relaxed_in": "r²SCAN", "relaxed_by": "our DFT code", "cell": {"a": 4.784}, "sites": [["B", "4a", 0, 0, 0], ["As", "4c", 0.25, 0.25, 0.25]], "starting_structure": "a measured one from the Crystallography Open Database"}, "defect_in_r²SCAN": {"supercell_vectors_Å": [[-7.177, 0.0, 7.177], [0.0, 7.177, 7.177], [-7.177, 7.177, 0.0]], "the_16_nearest_atoms_from_the_guest_by_charge_Å": {"+1": [["B", -0.55, -0.57, -1.21], ["As", 1.32, 1.29, 0.44], ["As", -1.65, -1.68, 0.12], ["B", -0.21, 2.22, 1.42], ["B", 2.25, -0.24, 1.42], ["As", -1.49, 0.91, -2.26], ["As", 0.93, -1.51, -2.25], ["B", -2.66, -0.3, 1.32], ["B", -0.27, -2.68, 1.32], ["As", -1.41, 0.9, 2.49], ["As", 0.93, -1.44, 2.49], ["B", 2.15, 2.13, -1.14], ["B", -2.64, 2.1, -1.02], ["B", 2.13, -2.66, -1.02], ["As", -1.43, 3.32, 0.15], ["As", 3.34, -1.46, 0.15]], "0": [["B", -0.54, -0.57, -1.19], ["As", 1.38, 1.36, 0.57], ["As", -1.67, -1.69, 0.1], ["B", -0.28, 2.17, 1.44], ["B", 2.19, -0.31, 1.43], ["As", -1.51, 0.87, -2.26], ["As", 0.9, -1.53, -2.25], ["B", -2.69, -0.34, 1.32], ["As", -1.47, 0.87, 2.5], ["B", -0.32, -2.72, 1.31], ["As", 0.89, -1.5, 2.49], ["B", 2.12, 2.1, -1.12], ["B", -2.68, 2.06, -1.03], ["B", 2.09, -2.7, -1.03], ["As", -1.47, 3.27, 0.16], ["As", 3.29, -1.5, 0.16]], "-1": [["As", 1.24, 1.23, -1.21], ["As", -1.23, -1.24, -1.21], ["As", -1.22, 1.22, 1.25], ["As", 1.23, -1.23, 1.25], ["B", 0.0, 0.0, -2.41], ["B", 0.0, 2.43, 0.03], ["B", -2.44, -0.01, 0.03], ["B", 0.0, -2.44, 0.03], ["B", 2.44, 0.0, 0.03], ["B", 0.0, 0.0, 2.47], ["As", -1.19, 1.19, -3.57], ["As", 1.2, -1.2, -3.57], ["As", -1.19, 3.59, -1.17], ["As", -3.59, 1.19, -1.17], ["As", 1.2, -3.6, -1.17], ["As", 3.6, -1.2, -1.17]]}}}, "notes": {"on all the methods": ["Charges from +1 to −1 were calculated, in a supercell of 54 atoms whose images lie 10.1 Å apart. There, at one mean-value k-point, away from Γ, VASP relaxed 50 defect structures with PBEsol, and then, with r²SCAN, the best at each charge that the defect held. A relaxation stops, often at its first step in the second functional, once it is predicted to gain under 4 meV more in the first or 8 meV in the second (16 after its first step), and that gain is counted. One that runs out of steps may have up to 50 meV left. The size correction (after Kumagai and Oba) uses a static permittivity of 9.4. Of the structures in PBEsol, 36 began from random places, at charges of +1, 0 and −1. Where PBEsol left other forms near the best there, the lowest few were relaxed in r²SCAN too. Last, three in PBEsol began from the best structure of a nearby charge. That stage found no clearly lower state that is counted. Since the first supercell's size can decide between close structures, four more of them, at charges of +1 and 0, were relaxed in r²SCAN in a larger one too. No clearly lower state came of that.", "Only its likeliest places and some random ones were calculated, so a lower one may have been missed.", "A guest that takes a host atom's site, and leaves that atom between the others, can count as this defect too, but the search often misses such forms. The values aren't compared with those of the two as separate defects, which may cost less.", "Only the nearest neighbours are listed, so longer bonds may be left out.", "Every value leaves out spin–orbit coupling, which in r²SCAN narrows the host's gap by 0.07 eV (5%).", "The host was relaxed with its symmetry kept. On a coarser k-mesh that both codes took, VASP's gap with the supercell's PAW files differs from our DFT code's in HSE06 by +0.004 eV (+0.2%), and in DD-RSH-CAM by +0.047 eV (+2.6%). The conduction-band bottom is set by our DFT code's gap, so depths below it from VASP's cells would change by as much against VASP's own.", "DD-RSH-CAM's share of exact exchange comes from the electronic permittivity in r²SCAN, and wasn't made self-consistent. Fitted to the screening in the random-phase approximation on r²SCAN's bands, its inverse range is 1.37 Å⁻¹.", "The search can still miss a lower structure. In 91 settled defects of a random sample, twelve further random starting structures at each charge that they held lowered the least energy at some Fermi level by over 0.1 eV in 11, in r²SCAN's first supercell. The median of those falls was 0.4 eV (17% of the gap), and the largest 1.9 eV. Counting unstable charges too, 27 of 424 states fell by over 0.1 eV. This record's values include no such further random structures.", "To scale any error here, 0.1 eV is 5.5% of this crystal's gap in HSE06. The tests and other runs of ours that the methods' notes cite mostly used earlier builds of the programs."], "on r²SCAN": ["Aligned by the mean electrostatic potential, HSE06's valence-band top lies 0.30 eV below r²SCAN's, and its conduction-band bottom 0.15 eV above r²SCAN's, whose gap is 1.37 eV with the supercell's settings. Unless it is said below, a deep level stays put while those edges move, so its depth changes by that edge's shift.", "With r²SCAN, VASP also relaxed the states that are stable or nearly so in a larger supercell, of 128 atoms whose images lie 13.5 Å apart, and corrected them likewise. That changed their energies by +0.37 eV at +1, +0.01 eV at 0 and −0.10 eV at −1. In that cell they and the perfect crystal were last relaxed with four k-points in place of one, which by itself changed their energies by up to 0.07 eV. The results include those changes, while the structures and the relaxation that follows a capture are the first cell's. Any other charge takes the change of the nearest one that was repeated. Counting from the valence-band top, the first cell alone gave (+1/−1) at 1.15 eV. A still larger cell might move (+1/0), (0/−1) and the formation energy by up to as much again, either way.", "At a charge of −1, it has 4 As at 2.13 Å and 6 B at 2.41 to 2.47 Å. At a charge of 0, with one unpaired electron and 39% of the atoms' spin on one As, it has 1 B at 1.43 Å, and one As atom has moved 0.8 Å away from it, and two As have formed a bond of 2.72 Å. At a charge of +1, it has 1 B at 1.45 Å, and two As have formed a bond of 2.82 Å.", "These energies put the crystal 23 meV per atom above its competing phases of other formulas, which is within the functional's error, so it is taken as level with them, which narrows the chemical potentials' range or fixes them. From its element at 0 K, whatever else that would form, it costs 3.92 eV less.", "At a charge of −1 the defect can capture a hole from the valence-band top, which frees 1.03 eV. Its luminescence isn't settled, since with the atoms held the charge of 0 didn't stay on the defect, so these numbers are only for information. The atoms then move, by 9.5 amu^½ Å in mass-weighted distance, and give 0.89 eV to phonons, so the emission peaks at 0.14 eV. By the forces that set off that motion, the phonons' mean energy is 22 meV, and so the Huang–Rhys factor is 41. That makes the band 0.33 eV wide at half its height in the cold, and 0.52 eV at 300 K. The two states' parabolas cross 0.01 eV up, which is the classical barrier to capture without light. Any error in HSE06's gap passes into these energies.", "F₂ is taken as no richer than at 1000 K and 1 bar, and all else is at 0 K.", "The charge 0 is stable by only 0.12 eV, which is within this method's error, so it may not be stable at all.", "The chemical potentials rest on energies at 0 K in r²SCAN, by our DFT code, of the elements, the host and any competing phases, each relaxed within its symmetry and searched for lower magnetic states in small cells. Those phases were picked from lists of known and predicted crystals by earlier calculations and learned potentials' estimates, so one may have been missed. Unmeasured cells that seem to be only the host with a little of the guest weren't counted.", "The potentials depend on a compound that is made of molecules, and is counted as a solid at 0 K. If it's a gas in a real growth, the defect's cost could differ by an eV or more."], "on HSE06": ["Our DFT code then relaxed the perfect cell and three of the defect's structures in HSE06, on the same lattice. The perfect cell's atoms hardly moved. The valence-band top is the perfect cell's highest level, moved by HSE06's step from its k-point to the true top, and the gap of 1.8 eV is HSE06's by our DFT code.", "At each structure's end our DFT code searched for a lower electronic state, with the net spin free. The atoms were held in that search, so it can miss a state that is lower only once they have moved. For the states that count it found none more than 0.03 eV lower.", "With r²SCAN, VASP also relaxed the states that are stable or nearly so in a larger supercell, of 128 atoms whose images lie 13.5 Å apart, and corrected them likewise. That changed their energies by +0.37 eV at +1, +0.01 eV at 0 and −0.10 eV at −1. In that cell they and the perfect crystal were last relaxed with four k-points in place of one, which by itself changed their energies by up to 0.07 eV. HSE06 wasn't run in that cell, and its energies at those charges are given the same changes. A still larger cell might move a level by up to as much again, either way. Any other charge takes the change of the nearest one that was repeated.", "As the Fermi level rises through the gap, the defect's charge goes from +1 to 0, then −1. (+1/0) lies 0.77 eV above the valence-band top and 1.06 eV below the conduction-band bottom. (0/−1) lies 1.06 eV above the valence-band top and 0.77 eV below the conduction-band bottom.", "Counting from the valence-band top, the study from r²SCAN's energies, in the same gap, has (+1/0) at 0.80 eV; (0/−1) at 1.03 eV.", "At a charge of −1, it has 4 As at 2.13 Å and 6 B at 2.41 to 2.47 Å. At a charge of 0, with one unpaired electron and 36% of the atoms' spin on one As, it has 1 B at 1.42 Å, and one As atom has moved 0.8 Å away from it, and two As have formed a bond of 2.72 Å. At a charge of +1, it has 1 B at 1.44 Å, and two As have formed a bond of 2.82 Å.", "The defect's own relaxation in HSE06 gained 0.01 eV at +1, 0.02 eV at 0 and 0.00 eV at −1.", "At a charge of −1 the defect can capture a hole from the valence-band top, which frees 1.06 eV. Its luminescence isn't settled, since with the atoms held the charge of 0 didn't stay on the defect, so these numbers are only for information. The atoms then move, by 9.5 amu^½ Å in mass-weighted distance, and give 1.18 eV to phonons, which is more than that, so it gives off no light. By the forces that set off that motion, the phonons' mean energy is 19 meV, and so the Huang–Rhys factor is 62. The two states' parabolas cross 0.00 eV up, which is the classical barrier to capture without light. Any error in HSE06's gap passes into these energies.", "The search can miss holes that are trapped on separate anions, and the hybrid was given a further start for them only where its notes say so, on one choice of atoms. So a state with several holes may lie lower than any here, by some tenths of an eV or more, which would move or add levels on the valence band's side."], "on DD-RSH-CAM": ["Our DFT code then relaxed the perfect cell and three of the defect's structures in DD-RSH-CAM, on the same lattice. The perfect cell's atoms hardly moved. The valence-band top is the perfect cell's highest level, moved by DD-RSH-CAM's step from its k-point to the true top, and the gap of 1.8 eV is DD-RSH-CAM's by our DFT code. DD-RSH-CAM's share of exact exchange falls from 100% at short range to 11% at long range, which is the inverse of the crystal's electronic permittivity, and is half way between at 0.3 Å.", "At each structure's end our DFT code searched for a lower electronic state, with the net spin free. The atoms were held in that search, so it can miss a state that is lower only once they have moved. For the states that count it found none more than 0.03 eV lower.", "With r²SCAN, VASP also relaxed the states that are stable or nearly so in a larger supercell, of 128 atoms whose images lie 13.5 Å apart, and corrected them likewise. That changed their energies by +0.37 eV at +1, +0.01 eV at 0 and −0.10 eV at −1. In that cell they and the perfect crystal were last relaxed with four k-points in place of one, which by itself changed their energies by up to 0.07 eV. DD-RSH-CAM wasn't run in that cell, and its energies at those charges are given the same changes. A still larger cell might move a level by up to as much again, either way. Any other charge takes the change of the nearest one that was repeated.", "As the Fermi level rises through the gap, the defect's charge goes from +1 to 0, then −1. (+1/0) lies 0.75 eV above the valence-band top and 1.04 eV below the conduction-band bottom. (0/−1) lies 1.07 eV above the valence-band top and 0.73 eV below the conduction-band bottom.", "Counting from the valence-band top, the study from r²SCAN's energies, in HSE06's gap of 1.8 eV, has (+1/0) at 0.80 eV; (0/−1) at 1.03 eV. That puts (+1/0) 1.03 eV and (0/−1) 0.80 eV below HSE06's conduction-band bottom.", "At a charge of −1, it has 4 As at 2.12 Å and 6 B at 2.41 to 2.47 Å. At a charge of 0, with one unpaired electron and 34% of the atoms' spin on one As, it has 1 B at 1.39 Å, and one As atom has moved 0.8 Å away from it, and two As have formed a bond of 2.74 Å. At a charge of +1, it has 1 B at 1.44 Å, and two As have formed a bond of 2.82 Å.", "The defect's own relaxation in DD-RSH-CAM gained 0.02 eV at +1, 0.05 eV at 0 and 0.01 eV at −1.", "At a charge of −1 the defect can capture a hole from the valence-band top, which frees 1.07 eV. Its luminescence isn't settled, since with the atoms held the charge of 0 didn't stay on the defect, so these numbers are only for information. The atoms then move, by 9.5 amu^½ Å in mass-weighted distance, and give 1.11 eV to phonons, which is more than that, so it gives off no light. By the forces that set off that motion, the phonons' mean energy is 20 meV, and so the Huang–Rhys factor is 55. The two states' parabolas cross 0.00 eV up, which is the classical barrier to capture without light. Any error in DD-RSH-CAM's gap passes into these energies.", "The search can miss holes that are trapped on separate anions, and the hybrid was given a further start for them only where its notes say so, on one choice of atoms. So a state with several holes may lie lower than any here, by some tenths of an eV or more, which would move or add levels on the valence band's side."]}, "run_times": ["HSE06 single point, with a search for lower states, in our DFT code, 2 runs (54 to 55 atoms): 161 to 290 s each on 8 vCPUs (AMD EPYC, Intel Xeon).", "HSE06 relaxation, with a search for lower states, in our DFT code, 5 runs (54 to 55 atoms): 88 to 1,026 s each on 8 vCPUs (AMD EPYC, Intel Xeon).", "HSE06 band edges of the host in our DFT code (2 atoms): 7 s on 16 vCPUs (AMD EPYC).", "DD-RSH-CAM single point, with a search for lower states, in our DFT code, 2 runs (54 to 55 atoms): 216 to 392 s each on 8 vCPUs (AMD EPYC, Intel Xeon).", "DD-RSH-CAM relaxation, with a search for lower states, in our DFT code, 5 runs (54 to 55 atoms): 127 to 1,345 s each on 8 vCPUs (AMD EPYC, Intel Xeon).", "DD-RSH-CAM band edges of the host in our DFT code (2 atoms): 8 s on 16 vCPUs (AMD EPYC).", "HSE06 single point of a reference in our DFT code (2 atoms): 5 s on 8 vCPUs (AMD EPYC).", "r²SCAN single point, with a search for lower states, in our DFT code, 4 runs (54 to 55 atoms): 34 to 172 s each on 8 vCPUs (AMD EPYC, Intel Xeon).", "r²SCAN single point of a reference in our DFT code (2 atoms): 5 s on 8 vCPUs (AMD EPYC).", "G₀W₀ of the host in our DFT code (2 atoms): 22 s on 16 vCPUs (Intel Xeon).", "G₀W₀ of a doped supercell in our DFT code (55 atoms): 71 s on 16 vCPUs (Intel Xeon)."]}